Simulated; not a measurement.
{"formula": "Pd8As2Se", "space_group": "C2/m", "property": "electric field gradients and quadrupole couplings", "method": {"name": "r²SCAN", "program": "dft", "known_error": "In our tests on 74 crystals, 83 quadrupole couplings of various elements lay typically 10% from the measured ones, and within 25% four times in five, though small ones can be far off."}, "notes": ["The gradients are for atoms at rest. Vzz is the tensor's principal value of largest size. A coupling is the size of eQVzz/h, for the isotope's tabulated quadrupole moment Q (Stone, IAEA, INDC(NDS)-0833, 2021). A site's number counts its element's sites in the structure's order."], "caution": "Some of these results are doubtful; see the notes after them.", "structure": {"cell": {"a": 14.815, "b": 4.028, "c": 6.154, "beta": 109.95}, "sites": [["Pd", "4i", 0.0914, 0, 0.4609], ["Pd", "4i", 0.173, 0, 0.9626], ["Pd", "4i", 0.3006, 0, 0.6896], ["Pd", "4i", 0.4681, 0, 0.233], ["As", "4i", 0.318, 0, 0.312], ["Se", "2a", 0, 0, 0]], "relaxed_in": "r²SCAN", "starting_structure": "a calculated one from the Alexandria database"}, "values": {"sites": {"Pd1": {"Vzz_1e21_V_per_m2": null}, "Pd2": {"Vzz_1e21_V_per_m2": null}, "Pd3": {"Vzz_1e21_V_per_m2": null}, "Pd4": {"Vzz_1e21_V_per_m2": null}, "As": {"Vzz_1e21_V_per_m2": 2.9, "asymmetry": 0.89, "Vzz_axis": "along b", "isotope": "75As", "quadrupole_coupling_size_MHz": 21.8, "highest_NQR_line_MHz": 12.3}, "Se": {"Vzz_1e21_V_per_m2": 2.13, "asymmetry": 0.32}}}, "ground_state": {"method": "r²SCAN", "program": "dft", "energy_above_hull_meV_per_atom": 46, "magnetic_order": "none"}, "notes_on_the_results": {"notes": ["In 10²¹ V/m², Vzz comes out as −3.91 (asymmetry 0.16) at Pd1, +1.16 (asymmetry 0.04) at Pd2, −1.82 (asymmetry 0.97) at Pd3 and +6.7 (asymmetry 0.16) at Pd4. That isn't given as a value, since it's what is left of large parts that cancel, on which our codes have disagreed.", "By Löwdin's projections, As's p orbital along the axis of Vzz holds 1.15 electrons, and the two across it 1.16 each on average. These counts move charge from anions to cations, so they compare only between sites with like neighbours, and to about 0.03 electron. In our tests an imbalance of under 0.2 electron followed the gradient poorly.", "At Se, a coarser mesh of k-points may change the gradient by up to a quarter, or by 0.04 × 10²¹ V/m² where it is small.", "Where the asymmetry is near 1, Vzz's sign and axis say little."]}, "run_times": {"this_property": ["r²SCAN single point with electric field gradients, 2 runs (11 atoms): 9 s (512 k-points) and 24 s (1,280 k-points) on 16 vCPUs (AMD EPYC).", "r²SCAN single point (11 atoms, 512 k-points): 20 s on 16 vCPUs (AMD EPYC).", "Together these used 14 vCPU-minutes."]}}